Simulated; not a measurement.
{"material": "amorphous SiO₂/largely crystalline HfO₂ with an oxide layer of 50% Mg and 50% Nb, at 10.9×10¹⁴ cations/cm²", "family": "thinner and thicker dipole layers between amorphous silica and largely crystalline hafnia", "design": {"dopant": "Mg", "codopant": "Nb", "share": 50, "cations": 12}, "added_cations_1e14_per_cm2": {"Mg": 5.44, "Nb": 5.44}, "method": "Learned potentials made this structure. NEP89 quenched the two films, and PET-MAD relaxed them, and then, with every mass set to 25 u, melted the middle of the stack at 5000 K, held it at 3200 K for 4.5 ps, cooled it to 1400 K in 9 ps and then to 100 K, and relaxed it. r²SCAN at 500 eV (PAW, Γ point, dipole correction) then relaxed it for up to 12 steps, towards 0.12 eV/Å. Atoms tagged 0 stayed where the potentials put them, and those tagged 2 moved as one body. The undoped stacks' and crystalline oxides' values were calculated beforehand in the DFT code, with the same PAW files. A threshold shift is the vacuum step of a blank, which is the same stack with a layer of HfO₂, less this stack's. The blank's layer has as many cations as this one. What HSE06 adds to the blank is taken from a blank with eight. No cell was tested for whether bonds still join the silica to the hafnia.", "check_against_measurements": "At this dose the method failed its check. With La, Al and Y, mean shifts from the blank were 0.37 V off, where predicting no shift gives 0.29, though the three came out in the measured order. From the stack with no layer, which wasn't the check's zero, they were 0.20 V off. The measured values were interpolated or scaled from other doses, and the other elements and quantities are unchecked at this one. Measured with Mg alone, in other stacks: −0.2 V (Ritzenthaler et al., ICICDT 2015) and −0.5 V (Sato et al., VLSI Symposium 2008), both at unknown doses. No measured shift was compared for Nb.", "limits": "There is no silicon channel, gate metal or fixed charge, and the layer was put at the interface by hand. The potentials have no explicit long-range electrostatics. PET-MAD's energies favour large dipoles more than r²SCAN's do, so it probably exaggerates differences between layers. The slab's free faces can set its gap. The melt's height is fixed by an assumed volume for each oxide, which the added thickness mostly repeats.", "note": "This is one small glass. Its step scatters from glass to glass by 0.6 to 1.2 V, depending on the layer, so only the mean of many is a prediction. A state's shares are as the DFT code divides it among the atoms, and another division would give other shares.", "zero_of_the_shifts": "The blank only adds HfO₂ to HfO₂, which should shift nothing, yet its vacuum step lies 0.41 ± 0.05 V from that of the stack with no layer, for an unknown cause. So the zero of these shifts is unsure by about that much, and those from the blank were mostly more negative than the measured ones. This layer's mean shift is negative from the blank and positive from the stack with no layer, so the calculation doesn't show which way it moves a threshold.", "threshold_shift_of_all_cells_V": {"mean": -0.16, "standard_error": 0.075, "cells": 128, "mean_from_the_stack_with_no_layer": 0.25}, "r2SCAN": {"vacuum_step_hafnia_less_silica_eV": -1.929, "slab_gap_eV": 3.81, "highest_filled_state_shares": {"O": 0.95, "Si": 0.03, "Hf": 0.0, "Nb": 0.01, "Mg": 0.01}, "lowest_empty_state_shares": {"O": 0.34, "Si": 0.01, "Hf": 0.02, "Nb": 0.61, "Mg": 0.02}, "threshold_shift_V": 0.274, "largest_force_left_eV_per_angstrom": 0.077, "dopants": {"Mg": {"effective_coordination_number": 4.28, "oxygen_bond_angstrom": 2.036, "share_of_its_oxygens_on_Si": 0.32, "share_of_its_oxygens_on_Hf": 0.32}, "Nb": {"effective_coordination_number": 4.38, "oxygen_bond_angstrom": 1.898, "share_of_its_oxygens_on_Si": 0.32, "share_of_its_oxygens_on_Hf": 0.28}}, "Si_O_Si_bridges": 42, "oxygens_on_one_Si": 12, "O_O_bonds": 0}, "structure_from_the_learned_potentials": {"cell_angstrom": [10.5, 10.5, 30.0], "elements": "O Si O O Si O O O O O O O Si Si O O Si Si O O Si O O O O O O Si Si O Si Si O Si Si Si O Si O O O Si Si O O O O O Si Si O O Si Si O O O O O O Si O O O O Si O O O O Si O O O O Hf O O Hf O O O O O O O Hf O O O O O O Hf O O O O Hf O O O Hf Hf O O Hf Hf O O O O O O O O Hf O Hf O Hf Hf O Hf O Hf O Hf O Hf Hf O Hf O O Hf O Hf Hf O O Hf O Hf O Nb Nb O O O Mg Mg Nb O O O O O Nb O O O O O Mg Nb Mg O O Mg O O Mg Nb O O O", "tags": "111010100010011100000100100111111011000101011111000100100001010010110010122222112211112221212122112212111122211111121222122221212111212122211211111111111111111111111111111111111", "positions_angstrom": [[2.243, 5.113, 10.223], [2.0, 8.11, 11.945], [10.387, 1.312, 10.363], [10.174, 3.996, 5.206], [8.56, 2.563, 13.606], [6.128, 1.006, 5.684], [5.858, 1.638, 10.286], [4.032, 7.667, 8.307], [0.287, 7.834, 7.522], [8.171, 8.088, 7.871], [7.461, 3.453, 14.312], [9.475, 1.37, 5.597], [5.433, 10.312, 6.578], [2.873, 3.886, 9.352], [9.79, 8.501, 9.854], [8.865, 10.15, 11.663], [9.619, 8.668, 8.272], [2.504, 10.096, 6.84], [2.319, 4.42, 5.584], [2.261, 8.677, 6.038], [0.765, 8.012, 5.977], [6.954, 6.848, 9.987], [1.303, 0.606, 6.467], [10.314, 9.224, 5.367], [8.423, 7.668, 12.031], [5.412, 8.695, 6.261], [7.575, 3.194, 5.508], [0.91, 3.024, 14.562], [4.294, 9.917, 11.977], [4.005, 3.268, 10.289], [7.279, 6.578, 11.548], [8.881, 1.076, 10.899], [10.09, 3.95, 9.774], [4.936, 7.294, 7.003], [4.8, 2.324, 11.311], [0.602, 2.735, 10.213], [6.409, 2.52, 7.81], [6.594, 1.3, 8.871], [6.242, 6.45, 7.45], [1.76, 2.722, 9.079], [8.523, 5.543, 8.43], [9.539, 8.702, 11.436], [10.264, 0.127, 6.251], [8.061, 1.054, 9.501], [1.264, 3.095, 11.626], [2.929, 9.272, 12.575], [7.717, 5.165, 12.134], [5.937, 6.862, 12.485], [9.132, 2.937, 5.914], [0.816, 5.0, 5.838], [6.099, 10.469, 8.061], [2.239, 8.045, 10.327], [6.217, 2.586, 6.185], [9.75, 4.507, 8.304], [2.435, 6.686, 12.58], [9.269, 3.171, 7.518], [0.504, 5.069, 7.436], [4.152, 6.164, 6.127], [0.719, 6.55, 5.274], [4.422, 9.393, 10.409], [3.755, 4.588, 6.357], [1.108, 9.175, 18.959], [2.544, 9.824, 8.432], [3.454, 4.271, 7.921], [0.435, 8.491, 12.21], [7.463, 6.754, 8.443], [4.057, 1.026, 11.975], [8.455, 2.192, 12.016], [3.888, 0.28, 6.437], [4.923, 3.544, 5.859], [3.34, 8.725, 9.361], [9.679, 10.195, 7.714], [3.787, 0.687, 21.164], [2.688, 2.443, 22.774], [10.463, 2.435, 22.969], [4.093, 7.684, 23.264], [2.721, 0.686, 24.725], [7.972, 0.687, 24.725], [0.118, 0.436, 18.904], [5.938, 4.588, 17.573], [10.456, 5.931, 22.973], [7.966, 4.186, 24.74], [1.29, 0.597, 20.64], [9.127, 9.405, 19.149], [3.575, 2.21, 19.066], [6.131, 2.321, 19.104], [9.34, 4.182, 23.264], [2.717, 4.183, 24.735], [0.282, 0.68, 24.784], [7.33, 9.051, 15.562], [2.68, 5.929, 22.777], [3.457, 4.232, 17.578], [7.93, 5.929, 22.779], [10.275, 4.245, 19.517], [7.939, 2.445, 22.779], [10.463, 9.43, 22.965], [6.579, 7.574, 20.537], [6.34, 9.608, 19.079], [1.43, 2.434, 24.356], [7.969, 7.682, 24.73], [3.828, 7.73, 21.091], [5.528, 7.689, 24.794], [7.701, 5.928, 20.748], [2.412, 9.333, 20.635], [9.855, 7.417, 17.258], [3.76, 4.087, 21.025], [4.093, 4.186, 23.264], [6.681, 2.437, 24.361], [5.209, 9.434, 22.972], [1.674, 0.813, 17.464], [9.044, 0.824, 20.88], [9.045, 4.136, 21.161], [8.921, 5.891, 19.185], [1.018, 5.867, 19.056], [1.286, 7.606, 20.883], [0.278, 7.683, 24.789], [4.828, 4.01, 19.209], [5.532, 0.686, 24.787], [9.344, 7.68, 23.261], [5.526, 4.186, 24.793], [7.772, 9.533, 20.605], [4.098, 0.688, 23.26], [2.717, 7.682, 24.732], [6.676, 5.935, 24.364], [5.214, 2.438, 22.971], [7.686, 2.453, 20.601], [5.206, 5.937, 22.978], [5.078, 7.87, 19.241], [2.687, 9.433, 22.776], [2.475, 5.935, 20.621], [10.279, 7.61, 19.381], [5.787, 7.143, 17.447], [1.429, 9.43, 24.356], [6.527, 0.716, 21.02], [7.939, 9.433, 22.777], [2.275, 2.412, 20.699], [0.275, 4.181, 24.79], [9.35, 0.682, 23.259], [6.679, 9.434, 24.358], [3.815, 9.484, 19.14], [4.086, 6.029, 19.242], [1.425, 5.93, 24.36], [9.726, 0.238, 16.883], [5.077, 0.635, 19.611], [4.815, 4.828, 15.025], [0.896, 7.093, 16.1], [4.525, 5.762, 16.579], [1.251, 4.206, 20.968], [0.877, 2.58, 19.056], [2.732, 6.496, 16.526], [9.108, 5.533, 13.603], [1.01, 0.089, 15.726], [2.463, 2.554, 17.161], [9.07, 7.702, 21.113], [4.818, 7.46, 15.079], [1.125, 1.47, 14.456], [8.652, 1.074, 14.331], [5.528, 9.487, 12.974], [6.173, 7.956, 14.086], [7.482, 6.609, 14.699], [6.492, 4.368, 20.508], [7.009, 1.374, 16.674], [8.708, 2.946, 18.865], [0.053, 6.126, 14.864], [7.2, 3.091, 17.53], [8.139, 0.24, 15.906], [6.253, 4.68, 13.434], [1.042, 3.423, 16.192], [3.58, 2.136, 15.84], [7.826, 7.308, 16.579], [5.086, 3.257, 12.612], [1.142, 8.72, 15.399], [3.898, 3.2, 14.199], [1.616, 4.984, 12.073], [9.934, 3.448, 13.95], [10.482, 5.578, 12.117], [2.07, 3.982, 13.847]]}, "structure_after_r2SCAN": {"cell_angstrom": [10.5, 10.5, 30.0], "elements": "O Si O O Si O O O O O O O Si Si O O Si Si O O Si O O O O O O Si Si O Si Si O Si Si Si O Si O O O Si Si O O O O O Si Si O O Si Si O O O O O O Si O O O O Si O O O O Si O O O O Hf O O Hf O O O O O O O Hf O O O O O O Hf O O O O Hf O O O Hf Hf O O Hf Hf O O O O O O O O Hf O Hf O Hf Hf O Hf O Hf O Hf O Hf Hf O Hf O O Hf O Hf Hf O O Hf O Hf O Nb Nb O O O Mg Mg Nb O O O O O Nb O O O O O Mg Nb Mg O O Mg O O Mg Nb O O O", "tags": "111010100010011100000100100111111011000101011111000100100001010010110010122222112211112221212122112212111122211111121222122221212111212122211211111111111111111111111111111111111", "positions_angstrom": [[2.263, 5.153, 10.13], [1.948, 8.196, 11.933], [10.359, 1.329, 10.462], [10.174, 3.996, 5.206], [8.475, 2.578, 13.529], [6.128, 1.006, 5.684], [5.85, 1.604, 10.267], [4.032, 7.667, 8.307], [0.287, 7.834, 7.522], [8.171, 8.088, 7.871], [7.39, 3.341, 14.446], [9.475, 1.37, 5.597], [5.433, 10.312, 6.578], [2.858, 3.864, 9.326], [9.761, 8.496, 9.856], [8.754, 10.152, 11.628], [9.619, 8.668, 8.272], [2.504, 10.096, 6.84], [2.319, 4.42, 5.584], [2.261, 8.677, 6.038], [0.765, 8.012, 5.977], [6.933, 6.884, 9.956], [1.303, 0.606, 6.467], [10.314, 9.224, 5.367], [8.396, 7.64, 12.03], [5.412, 8.695, 6.261], [7.575, 3.194, 5.508], [0.818, 3.144, 14.307], [4.271, 9.957, 11.924], [3.974, 3.249, 10.279], [7.249, 6.549, 11.484], [8.82, 1.096, 10.889], [10.065, 3.934, 9.768], [4.936, 7.294, 7.003], [4.821, 2.33, 11.269], [0.579, 2.737, 10.217], [6.409, 2.52, 7.81], [6.594, 1.3, 8.871], [6.242, 6.45, 7.45], [1.733, 2.707, 9.076], [8.523, 5.543, 8.43], [9.48, 8.725, 11.418], [10.264, 0.127, 6.251], [8.075, 1.079, 9.459], [1.253, 3.181, 11.595], [2.902, 9.348, 12.545], [7.703, 5.128, 12.043], [5.878, 6.832, 12.338], [9.132, 2.937, 5.914], [0.816, 5.0, 5.838], [6.099, 10.469, 8.061], [2.206, 8.075, 10.322], [6.217, 2.586, 6.185], [9.75, 4.507, 8.304], [2.365, 6.775, 12.581], [9.269, 3.171, 7.518], [0.504, 5.069, 7.436], [4.152, 6.164, 6.127], [0.719, 6.55, 5.274], [4.4, 9.415, 10.377], [3.755, 4.588, 6.357], [0.984, 9.238, 18.493], [2.544, 9.824, 8.432], [3.454, 4.271, 7.921], [0.385, 8.597, 12.194], [7.463, 6.754, 8.443], [4.052, 1.067, 11.968], [8.29, 2.237, 11.942], [3.888, 0.28, 6.437], [4.923, 3.544, 5.859], [3.324, 8.721, 9.347], [9.679, 10.195, 7.714], [3.712, 0.732, 20.626], [2.573, 2.502, 22.22], [10.347, 2.494, 22.414], [3.977, 7.743, 22.71], [2.605, 0.745, 24.171], [7.857, 0.746, 24.171], [-0.014, 0.51, 18.491], [5.888, 4.633, 17.11], [10.341, 5.99, 22.419], [7.851, 4.244, 24.185], [1.212, 0.646, 20.189], [8.99, 9.446, 18.644], [3.468, 2.245, 18.581], [6.028, 2.367, 18.553], [9.224, 4.24, 22.71], [2.601, 4.242, 24.18], [0.166, 0.739, 24.229], [7.382, 8.915, 15.249], [2.564, 5.988, 22.223], [3.366, 4.266, 17.147], [7.814, 5.988, 22.224], [10.154, 4.309, 18.908], [7.824, 2.504, 22.224], [10.348, 9.488, 22.411], [6.474, 7.642, 20.09], [6.236, 9.641, 18.578], [1.315, 2.493, 23.802], [7.854, 7.741, 24.175], [3.725, 7.786, 20.562], [5.412, 7.748, 24.24], [7.585, 5.978, 20.194], [2.32, 9.394, 20.097], [9.789, 7.538, 16.821], [3.647, 4.145, 20.497], [3.977, 4.244, 22.709], [6.566, 2.496, 23.807], [5.094, 9.493, 22.418], [1.646, 0.832, 17.088], [8.972, 0.904, 20.295], [8.96, 4.217, 20.577], [8.741, 5.978, 18.575], [0.894, 5.951, 18.486], [1.202, 7.642, 20.368], [0.162, 7.742, 24.235], [4.768, 4.026, 18.701], [5.417, 0.744, 24.232], [9.229, 7.739, 22.707], [5.41, 4.244, 24.238], [7.642, 9.584, 20.078], [3.983, 0.746, 22.706], [2.602, 7.741, 24.177], [6.561, 5.994, 23.81], [5.098, 2.497, 22.417], [7.585, 2.534, 19.992], [5.09, 5.996, 22.424], [4.983, 7.936, 18.79], [2.571, 9.492, 22.222], [2.367, 5.976, 20.057], [10.18, 7.686, 18.898], [5.787, 7.17, 17.095], [1.314, 9.489, 23.802], [6.447, 0.787, 20.468], [7.823, 9.492, 22.222], [2.156, 2.478, 20.182], [0.16, 4.24, 24.236], [9.234, 0.741, 22.704], [6.564, 9.493, 23.804], [3.711, 9.536, 18.606], [4.02, 6.08, 18.719], [1.31, 5.988, 23.806], [9.744, 0.277, 16.516], [4.988, 0.686, 19.064], [4.703, 4.891, 14.702], [0.88, 7.17, 15.772], [4.448, 5.863, 16.232], [1.139, 4.293, 20.383], [0.732, 2.595, 18.605], [2.69, 6.624, 16.262], [9.127, 5.684, 13.348], [0.998, 0.13, 15.341], [2.395, 2.552, 16.755], [8.966, 7.725, 20.589], [4.717, 7.518, 14.834], [1.077, 1.598, 14.171], [8.656, 1.059, 14.132], [5.544, 9.504, 12.852], [6.139, 7.945, 13.902], [7.376, 6.447, 14.503], [6.395, 4.398, 20.028], [6.914, 1.174, 16.385], [8.58, 3.041, 18.252], [0.076, 6.13, 14.57], [7.108, 3.126, 16.697], [8.116, 0.123, 15.636], [6.3, 4.704, 13.438], [0.904, 3.495, 15.939], [3.565, 2.13, 15.477], [7.794, 7.136, 16.356], [5.195, 3.272, 12.522], [1.121, 8.766, 15.009], [3.814, 3.269, 13.918], [1.569, 5.118, 11.926], [9.811, 3.545, 13.737], [10.439, 5.727, 11.829], [2.002, 4.131, 13.694]]}, "run_times": ["melt and quench of 2 cells with the learned potential PET-MAD, 64 runs (177 atoms): 2,523 to 6,088 s each on 4 vCPUs (AMD EPYC, Intel Xeon).", "r²SCAN relaxation, 128 runs (177 atoms): 108 to 919 s each on 16 vCPUs (AMD EPYC, Intel Xeon).", "HSE06 single point, 4 runs (177 atoms): 481 to 632 s each on 16 vCPUs (AMD EPYC)."]}